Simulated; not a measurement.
{"formula": "TlCuScF6", "space_group": "C2", "property": "Bader charges", "method": {"name": "r²SCAN+U (U = 3 eV on Cu), with Bader's analysis of the density", "program": "our DFT code", "known_error": "In our tests on over 100 crystals, our DFT code's and VASP's mean charges of an element differed by 0.01 e in the median, and by about 0.3 e at most, in perchlorates, where our DFT code's match a calculation with all the electrons."}, "notes": ["A Bader charge is not an oxidation state: in a salt it's usually smaller, and in an alloy it also counts how the atoms share the space.", "Our own script averages the atoms' charges, and gives any maximum of the density on a bond between two like atoms of a non-metal or metalloid to those atoms.", "The values leave out spin–orbit coupling.", "The remaining notes are on the crystal's structure and ground state.", "In our tests on five chlorides and bromides, the gap in r²SCAN with a U was up to 1.5 eV too narrow. We have tested no fluoride, whose gap may be several eV too narrow.", "r²SCAN+U can choose the wrong magnetic order, or give one to a crystal that really has none.", "Where Cu is beyond divalent, the gap and the moments can be false: r²SCAN with a U gave both to LaCuO₃, whose films are paramagnetic metals (Wang et al., arXiv:2504.07369, 2025)."], "caution": "The crystal's structure or ground state is in some doubt; see the notes after the results.", "values": {"mean_charges_e": {"Tl": 0.93, "Cu": 1.44, "Sc": 2.24, "F": -0.77}, "mean_basin_volumes_Å3": {"Tl": 32.0, "Cu": 9.2, "Sc": 8.3, "F": 16.2}}, "structure": {"cell": {"a": 5.59, "b": 9.225, "c": 5.98, "beta": 91.75}, "sites": [["Tl", "2a", 0, 0, 0], ["Cu", "2b", 0, 0.3297, 0.5], ["Sc", "2b", 0, 0.6667, 0.5], ["F", "4c", 0.1195, 0.4883, 0.6811], ["F", "4c", 0.1681, 0.7997, 0.709], ["F", "4c", 0.1865, 0.1864, 0.6654]], "relaxed_in": "r²SCAN+U (U = 3 eV on Cu)", "starting_structure": "a calculated one from the Alexandria database"}, "ground_state": {"method": "r²SCAN+U", "program": "our DFT code", "energy_above_hull_meV_per_atom": 52, "magnetic_order": "ferromagnetic", "kind_of_order_is_decided_in_this_method": false}, "notes_on_the_results": {"notes": ["The basins leave out 5% of the cell, where the density is under 0.001 electrons per bohr³.", "The remaining notes are on the crystal's structure and ground state.", "The magnetic order is undecided, since the lowest states are too close to rank with confidence."]}, "run_times": {"this_property": ["Our DFT code, r²SCAN+U single point with Bader charges (9 atoms, 240 k-points, spin-polarised): 21 s on 16 vCPUs (Intel Xeon)."]}}